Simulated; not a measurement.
{"formula": "BaCeZn2Si2", "space_group": "P-3m1", "property": "relaxed structure and formation energy", "method": {"name": "r²SCAN", "program": "dft", "known_error": "On alloys and other crystals with few anions or none in our tests, it missed measured formation enthalpies by 0.05 eV per atom and volumes by 1.5% on average. Its competing phases and elements may have used any of our builds. Put on one zero, their energies agreed within 0.13 meV per atom in nine of ten, but about one magnetic run in fifty ended in another state."}, "notes": ["A learned potential took the relaxation's first steps, and DFT finished it. No distortion of lower symmetry was looked for, except any that an order of spins or orbitals brings, so the crystal may be unstable against one.", "The hull is built from a list of measured and predicted phases of these elements, in the same method. Most of those were relaxed by a learned potential and then loosely by DFT, which in a few left the potential's cell as it was.", "The states at the Fermi level are averaged over about 0.1 eV.", "The formation energy is relative to bcc Ba, fcc Ce, hcp Zn and diamond Si.", "Our list of phases has no other structure of this formula, so none was compared.", "r²SCAN leaves the 4f electron of trivalent Ce at the Fermi level, which can make an insulator a metal. A partly filled 4f shell has several states in r²SCAN, and a calculation can end in one that is up to 0.1 eV per atom above the lowest.", "r²SCAN can give a metal moments that are too large, or that the real one lacks, and can choose the wrong order.", "The moment on Ce is the spin alone, without the orbital moment, which opposes the spin and is usually larger."], "caution": "Some of these results are doubtful; see the notes after them.", "values": {"formation_energy_eV_per_atom": -0.57, "energy_above_hull_meV_per_atom": 0, "cohesive_energy_eV_per_atom": 3.62, "band_gap_eV": 0.0, "states_at_fermi_level_per_eV_per_atom": 0.64, "unenhanced_sommerfeld_coefficient_mJ_per_K2_per_mol_of_atoms": 1.5, "density_g_per_cm3": 5.33, "volume_Å3_per_atom": 24.09, "magnetic_order": "antiferromagnetic", "kind_of_order_is_decided_in_this_method": false, "net_moment_μB_per_formula_unit": 0.0, "dimensions_of_bonding": 3, "is_polar": false, "nearest_neighbours_Å": {"Zn–Si": 2.45, "Ce–Zn": 3.19, "Ba–Si": 3.55}, "neighbours": {"Ba": "6 Si at 3.55 Å, 6 Zn at 3.56 Å and 6 Ba at 4.25 Å", "Ce": "6 Zn at 3.19 Å and 6 Si at 3.20 Å", "Zn": "3 Si at 2.45 Å, 3 Ce at 3.19 Å and 3 Ba at 3.56 Å", "Si": "3 Zn at 2.45 Å, 3 Ce at 3.20 Å and 3 Ba at 3.55 Å"}, "lowest_mixture_of_other_formulas": [{"formula": "BaZnSi", "space_group": "P6_3/mmc", "share_of_atoms": 0.5, "formation_energy_eV_per_atom": -0.468, "structure_is_from": "the Materials Project"}, {"formula": "CeZnSi", "space_group": "P6_3/mmc", "share_of_atoms": 0.5, "formation_energy_eV_per_atom": -0.673, "structure_is_from": "our own calculations"}], "energy_above_that_mixture_meV_per_atom": 0}, "structure": {"cell": {"a": 4.251, "c": 9.236}, "sites": [["Ba", "1a", 0, 0, 0], ["Ce", "1b", 0, 0, 0.5], ["Zn", "2d", "1/3", "2/3", 0.2786], ["Si", "2d", "1/3", "2/3", 0.7229]], "relaxed_in": "r²SCAN", "before_relaxation": {"source": "a calculated one from the Open Quantum Materials Database", "space_group": "P-3m1", "cell": {"a": 4.285, "c": 9.232}, "sites": [["Ba", "1a", 0, 0, 0], ["Ce", "1b", 0, 0, 0.5], ["Zn", "2d", "1/3", "2/3", 0.2716], ["Si", "2d", "1/3", "2/3", 0.7263]]}}, "notes_on_the_results": {"notes": ["The relaxed crystal is itself among the listed phases, one from OQMD.", "The magnetic order is undecided, since the lowest states are too close to rank with confidence."]}, "run_times": {"relaxation_and_ground_state": ["The learned potential PET-MAD, first guess at the structure, which DFT may not use (6 atoms): 16 s on 4 vCPUs (Intel Xeon).", "r²SCAN single point, 7 runs: from 7 s (6 atoms, 243 k-points, light settings) to 37 s (6 atoms, 864 k-points, spin-polarised) on 4 vCPUs (Intel Xeon), summing to 2.1 min.", "r²SCAN single point, 5 runs (spin-polarised): from 13 s (12 atoms, 128 k-points, light settings) to 74 s (24 atoms, 216 k-points) on 16 vCPUs (Intel Xeon), summing to 3.0 min.", "r²SCAN relaxation (6 atoms, 300 k-points, spin-polarised, 6 steps): 12 s on 16 vCPUs (Intel Xeon).", "r²SCAN single point with band energies (24 atoms, 216 k-points, bands at 114 k-points, spin-polarised): 2.8 min on 16 vCPUs (Intel Xeon).", "Together these used 1.8 vCPU-hours."]}}